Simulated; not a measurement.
{"formula": "Pd6BiSb", "space_group": "P4/mmm", "property": "optical response and colour of a metal", "method": {"name": "r²SCAN", "program": "dft", "known_error": "In our tests on 21 metals, its reflectance near 633 nm missed the measured one by 4 percentage points in the median, but by 19 to 28 in copper, TiN and AuAl₂, and in an earlier test by 38 in VN."}, "notes": ["The spectrum is that of independent particles, without local fields or spin–orbit coupling. The free electrons' damping isn't calculated, but taken as 0.1 eV. The transitions between bands are smeared by 0.1 eV, and their lifetimes, which would smooth peaks and dips, are left out.", "A reflectance is a flat surface's at normal incidence, and the colour is that of its mirror reflection in daylight. They and ε are means over polarisations. The film is free-standing and has that mean ε, and the sunlight is AM1.5G. The sphere is far smaller than the wavelength, and a value for a range is a mean over photon energy.", "The lowest plasmon is taken as the first energy at which ε₁ rises through zero with an ε₂ under 2, or under 5 if that zero is sharp. The strongest peak of energy loss can lie far higher. Over 8 eV ε₁ often grazes zero, so the plasmon can be many eV wide, and another zero could have counted. Its energy hasn't been tested against measurement."], "values": {"unscreened_plasma_energy_of_free_electrons_eV": 4.38, "least_unscreened_plasma_energy_over_polarisations_eV": 4.09, "polarisation_of_plasmon_and_onset": "none, as they are those of the mean ε", "lowest_plasmon_eV": 13.92, "interband_onset_eV": null, "reflectance_percent": {"450 nm": 62, "550 nm": 64, "633 nm": 66, "650 nm": 67}, "permittivity_at_633_nm": {"ε1": -8.1, "ε2": 35}, "interband_ε2": {"0.5 eV": 38, "0.75 eV": 23, "1 eV": 20, "1.25 eV": 20, "1.5 eV": 27, "2 eV": 33, "3 eV": 11, "5 eV": 7.2}, "plasmonic_quality_−ε1/ε2_at_633_nm": 0.23, "colour_CIELAB": {"L*": 84, "a*": 1, "b*": 2, "C*": 3}, "sunlight_absorbed_by_an_opaque_piece_percent": 39, "daylight_through_a_10_nm_film_percent": 16, "width_of_hyperbolic_range_eV": 0.0, "absorption_of_a_small_sphere_in_water_um2_per_um3": {"400 to 700 nm": 14, "700 to 1350 nm": 4.4}, "mean_interband_ε2_from_800_to_2500_nm": 23}, "structure": {"cell": {"a": 5.764, "c": 4.042}, "sites": [["Pd", "2e", 0, 0.5, 0.5], ["Pd", "4j", 0.2561, 0.2561, 0], ["Bi", "1b", 0, 0, 0.5], ["Sb", "1d", 0.5, 0.5, 0.5]], "relaxed_in": "r²SCAN", "starting_structure": "a calculated one from the Alexandria database"}, "ground_state": {"method": "r²SCAN", "program": "dft", "energy_above_hull_meV_per_atom": 55, "magnetic_order": "none"}, "notes_on_the_results": {"notes": ["The free electrons' plasma energy is 4.38 eV (4.5 across c and 4.1 along c). The mean ε₁ first rises through zero at 1.06 eV, but with an ε₂ of 21 that is too damped to count as a plasmon. The lowest zero that is sharp, or has little loss, is the plasmon at 13.92 eV.", "Up to 8 eV, the mean ε₂ of the transitions between bands has a local peak of 44 at 1.8 eV. It is already over 1 at 0.3 eV, the lowest energy that is looked at, so no onset is given. A clear window, in which it stays under 1 just above the plasmon, is looked for only where the plasmon lies under 5 eV.", "The absorption of a small sphere of it in water has no strong, clear peak between 0.5 and 5 eV, but rises to 63 μm² per μm³ by 5 eV. The sphere's plasmon needs ε₁ near −3.5 and a small ε₂.", "From 7.33 eV to 7.41 eV, ε₁ is negative for one polarisation and positive for another. But to count as hyperbolic it has to be larger in size than ε₂ in both, and no such range is 0.05 eV wide. Within that stretch it comes nearest at 7.37 eV, where ε is 0.07 + 3.2i across c and −0.06 + 3.1i along c."]}, "run_times": {"this_property": ["r²SCAN single point with independent-particle optics (8 atoms, 432 k-points, 143 bands, k·p interpolation between the k-points): 2.6 min on 4 vCPUs (Intel Xeon)."]}}